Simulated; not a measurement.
{"material": "a (110) superlattice of rutile TiO₂ and SnO₂, with 1 and 1 planes of cations in turn, stress-free", "wanted": "its permittivity, soft modes and gap, as a capacitor's dielectric", "series": ["a (110) superlattice of rutile TiO₂ and another oxide, with 1 and 1 planes of cations in turn, stress-free: that oxide changes", "a (hkl) superlattice of rutile TiO₂ and SnO₂, with 1 and 1 planes of cations in turn, stress-free: the layers' plane changes", "a (110) superlattice of rutile TiO₂ and SnO₂, stress-free: the number of planes of each changes"], "method": "Plane-wave PAW DFT in VASP 6.6.1 (a patched build, r10), at 0 K and without spin, in a neutral periodic cell, Ti₄Sn₄O₁₆. It has a cutoff of 600 eV, mostly the GW potentials, a correction for Pulay stress, and 12 k-points, moved a quarter of a step off Γ. The learned potential PET-MAD searched for distortions from 34 shaken starts, and PBEsol relaxed its lowest 3 minima and went on from the lowest. Each functional relaxed the atoms and the lattice itself, and went on downhill wherever a vibration at Γ was unstable, alone or with a strain, whose stiffness was taken from the learned potential. So only distortions with this cell's period were tried. Force constants are by central differences: along all 69 directions in PBEsol, and along the soft and polar ones (15 in r²SCAN+rVV10 and 14 in the LDA) in the others, with PBEsol's between the rest. Optical permittivities and Born charges are by perturbation theory, which VASP doesn't have for meta-GGAs. So each permittivity that is labelled r²SCAN+rVV10 has that functional's structure and forces, but PBEsol's optical part and Born charges on that structure. For fields of 1 MV/cm, the atoms are relaxed at fixed strain under the field's forces on their zero-field Born charges, with the symmetry that the field leaves. Gaps are on a finer mesh through Γ. A hybrid's is for the r²SCAN+rVV10 structure, as PBEsol's gap there plus the hybrid's change from it on a coarse mesh. The dielectric-dependent hybrid is PBE0 with its share of exact exchange set to 1 over PBEsol's mean optical permittivity there.", "definitions": "Permittivities are relative and at fixed strain, for one domain with classical ions at 0 K, and have no part from moving walls, hopping defects or carriers. a, b and c are the conventional axes of the ideal rutile structure, as this cell deforms them. Where it shears them, values along a, b and c are along the three perpendicular directions that lie nearest to them. A mean is a third of the trace. A numerical range is for every force constant being 0.1 eV/Å² stiffer or softer, and a permittivity is given as over a value where a direction that carries a dipole is too flat to resolve. The permittivity between two fields is the change in electric displacement over the change in field, each applied to the relaxed cell. An axis's soft mode is the lowest transverse vibration that gives at least a tenth of the ions' permittivity along it, or else the one that gives most. Where several give about a tenth, a slight change in the forces can change which that is. A negative frequency is an imaginary one. A polar distortion is one that allows a polarisation which the ions on their ideal sites wouldn't, and may be only a dopant's off-centring. Shifts are from the nearest ideal sites, less the anions' mean shift. Their polarisation has no part from the electrons, and includes that of the atoms that move around a dopant or vacancy, which isn't ferroelectricity. Space groups hold within 0.012 Å, and coordinations are Hoppe's effective ones. A cell's framework is the bonds of the cations on Ti's sites, up to 1.3 times each one's mean length. The cell counts as its phase while it keeps most of the ideal framework's bonds, gains few others, and keeps roughly its shape, so it may be tilted, distorted, or rebuilt around a dopant.", "known_errors": ["Against measurements, where the first method is judged by marks that were set beforehand. In these checks alone, a cell with any polar distortion counts as having a 1/ε of 0, since none of the measured crystals is ferroelectric.", "1/ε of rutile, anatase, SnO₂ and GeO₂ at room temperature, in r²SCAN+rVV10, PBEsol and the LDA: 7 values are off by a mean 27%, 31% and 21%, or with signs −23%, −31% and −19% (mark 20%). That misses.", "1/ε of rutile, titanates and BaZrO₃ under 50 K, in r²SCAN+rVV10, PBEsol and the LDA: 6 values are off by a mean 32%, 49% and 31%, or with signs −27%, −49% and −2.7% (mark 20%). That misses.", "1/ε between undoped oxides or their axes, in r²SCAN+rVV10, PBEsol and the LDA: 20 changes are off by 23%, 24% and 26% of their mean size (mark 50%); the sign is right in 20, 20 and 20 of 20 (mark 80%). That passes. Scored again afterwards, with each polar cell's own permittivity: 20 changes are off by 24%, 26% and 26% of their mean size; the sign is right in 20, 19 and 20 of 20.", "SrTiO₃'s permittivity between ±1 MV/cm at room temperature, from a fit that is probably extrapolated, and which of two directions in rutile a field lowers more, in r²SCAN+rVV10, PBEsol and the LDA: 1 value is off by 39%, 54% and 17%, or with signs 39%, 54% and 17% (mark 30%); the sign is right in 1, 1 and 1 of 1 (mark 100%). That misses.", "Undoped oxides' soft modes at room temperature, in r²SCAN+rVV10, PBEsol and the LDA: 11 values are off by a mean 17%, 27% and 15%, or with signs −14%, −27% and −9% (mark 15%). That misses.", "Undoped oxides' lattice constants at room temperature, in r²SCAN+rVV10, PBEsol and the LDA: 12 values are off by a mean 0.2%, 0.3% and 1.2%, or with signs −0.2%, −0.3% and −1.2% (mark 0.5%). That passes.", "Undoped oxides' optical permittivity, which for the first method is PBEsol's on its structure, in r²SCAN+rVV10, PBEsol and the LDA: 7 values are off by a mean 15%, 16% and 15%, or with signs 15%, 16% and 15% (mark 10%). That misses.", "Undoped oxides' gaps, mostly optical ones, in HSE06, the dielectric-dependent hybrid, r²SCAN+rVV10, PBEsol and the LDA: 18 values are off by a mean 8%, 6%, 29%, 42% and 40%, or with signs −2.6%, 3.0%, −29%, −42% and −40% (mark 10%); 11 changes are off by 38%, 20%, 38%, 48% and 43% of their mean size (mark 50%); the sign is right in 10, 11, 10, 9 and 10 of 11 (mark 80%). That passes.", "No superlattice has a check against measurements.", "Undoped rutile TiO₂ is much too soft here. Its permittivity in r²SCAN+rVV10 is about 270 along a and 440 along c, against a measured 90 and 167 at room temperature, and 115 and 251 at 4 K (Samara and Peercy). So it probably turns polar too readily with strain or dopants. In PBEsol even the stress-free crystal distorts, by its vibration at (½, ½, ¼), which the real one doesn't.", "A ferroelectric cell's permittivity is that of one frozen domain. So a dopant or strain that makes it more polar can lower it here, and yet raise it at room temperature, by bringing the Curie point nearer. No such permittivity has a check against measurements.", "A finer k-mesh moved a soft mode's force constant by up to 0.1 eV/Å² in rutile, anatase and SrTiO₃, which is about 3% of a permittivity of 100, and 30% of one of 1,000. Equivalent axes can differ by as much. Four cases were repeated whole on finer meshes, which moved their gaps by under 1%.", "In the first 63 repeats in Quantum ESPRESSO, with other potentials, PBEsol's 1/ε differed by a median 3%. Soft crystals differed more: KTaO₃'s permittivity was about 330 here and 2,500 there, and BaO's 109 and 75.", "The learned potential slightly favours polar forms. Of the first 135 cells that were searched again from another seed, two ended lower, by 1 and 4 meV per formula unit. "], "doubts": ["Some of these results are doubtful; see the notes after them."], "static_permittivity_normal_to_the_layers": {"r²SCAN+rVV10": 22.8, "PBEsol": 24.6, "LDA": 23.7}, "static_permittivity_along_a_b_c": {"r²SCAN+rVV10": [23.0, 23.0, 106], "PBEsol": [22.7, 22.7, 95.6], "LDA": [23.9, 23.9, 117]}, "mean_static_permittivity": {"r²SCAN+rVV10": 50.8, "PBEsol": 47.0, "LDA": 54.8}, "principal_static_permittivities": {"r²SCAN+rVV10": [20.0, 22.8, 109], "PBEsol": [18.8, 24.6, 97.7], "LDA": [19.7, 23.7, 121]}, "optical_permittivity_along_a_b_c": {"PBEsol on the r²SCAN+rVV10 structure": [5.2, 5.2, 6.29], "PBEsol": [5.15, 5.15, 6.23], "LDA": [5.16, 5.16, 6.26]}, "normal to the layers": {"static_permittivity's_numerical_range": {"r²SCAN+rVV10": [22.6, 23.1], "PBEsol": [24.3, 25.0], "LDA": [23.4, 24.1]}, "permittivity_between_fields_of_±1_MV_per_cm": {"r²SCAN+rVV10": 22.9, "PBEsol": 24.6, "LDA": 23.7}, "polarisation_gained_in_each_field_uC_per_cm2": {"r²SCAN+rVV10": [1.94, 1.94], "PBEsol": [2.09, 2.09], "LDA": [2.01, 2.01]}, "energy_stored_in_each_field_J_per_cm3": {"r²SCAN+rVV10": [0.97, 0.97], "PBEsol": [1.04, 1.04], "LDA": [1.01, 1.01]}}, "soft_mode_along_a_b_c_per_cm": {"r²SCAN+rVV10": [73, 73, 73], "PBEsol": [211, 211, 92], "LDA": [67, 67, 67]}, "its_share_of_the_ions'_permittivity": {"r²SCAN+rVV10": [0.13, 0.13, 0.29], "PBEsol": [0.33, 0.33, 0.5], "LDA": [0.14, 0.14, 0.49]}, "the_cell's_lowest_and_highest_optical_vibration_per_cm": {"PBEsol": [76, 773]}, "gap_eV": {"r²SCAN+rVV10": 2.52, "PBEsol": 1.93, "LDA": 2.02, "HSE06": 3.72, "dielectric-dependent hybrid": 3.77}, "dielectric-dependent_hybrid's_share_of_exact_exchange": 0.18, "space_group": {"r²SCAN+rVV10": "Pm, with a polar distortion", "PBEsol": "Pm, with a polar distortion", "LDA": "Pm, with a polar distortion"}, "a_b_c_A": {"r²SCAN+rVV10": [4.692, 4.692, 3.08], "PBEsol": [4.714, 4.714, 3.08], "LDA": [4.666, 4.666, 3.058]}, "angles_deg": {"r²SCAN+rVV10": [89.8, 90.2, 90.9], "PBEsol": [89.7, 90.3, 91.1], "LDA": [89.8, 90.2, 90.9]}, "volume_per_formula_unit_A3": {"r²SCAN+rVV10": 33.9, "PBEsol": 34.22, "LDA": 33.28}, "mean_polar_shift_of_Ti_along_a_b_c_A": {"r²SCAN+rVV10": [-0.124, 0.124, 0.043], "PBEsol": [-0.135, 0.135, 0.05], "LDA": [-0.125, 0.125, 0.043]}, "polarisation_of_the_ions'_shifts_by_formal_charges_uC_per_cm2": {"r²SCAN+rVV10": 17.1, "PBEsol": 18.7, "LDA": 17.1}, "what_explains_them_in_r²SCAN+rVV10": {"by_element": {"Ti": {"mean_bond_A": 1.953, "shortest_bond_A": 1.834, "coordination": 5.4, "largest_shift_A": 0.21, "mean_PBEsol_born_charge_along_a_b_c_e": [4.93, 4.93, 7.18]}, "Sn": {"mean_bond_A": 2.038, "shortest_bond_A": 2.023, "coordination": 6.0, "largest_shift_A": 0.01, "mean_PBEsol_born_charge_along_a_b_c_e": [4.61, 4.61, 4.4]}, "O": {"largest_shift_A": 0.06, "mean_PBEsol_born_charge_along_a_b_c_e": [-2.38, -2.38, -2.89]}}, "framework's_bonds": {"ideal": 48, "lost": 0, "new": 0}, "valence_edge": {"over_the_mean_potential_at_the_oxygen_cores_eV": 122.66, "elements'_shares": {"O": 0.99}}, "conduction_edge": {"over_the_mean_potential_at_the_oxygen_cores_eV": 125.18, "elements'_shares": {"Ti": 0.63, "Sn": 0.21, "O": 0.17}}}, "changes": {"from": "rutile TiO₂, stress-free", "1000 over the mean static permittivity": {"r²SCAN+rVV10": 16.6, "PBEsol": 19.2, "LDA": 14.1, "methods_agree_on_the_sign": "yes"}, "the gap, in eV": {"r²SCAN+rVV10": 0.31, "PBEsol": 0.06, "LDA": 0.18, "HSE06": 0.32, "dielectric-dependent hybrid": 0.77, "methods_agree_on_the_sign": "yes"}}, "second_code": {"method": "PBEsol in Quantum ESPRESSO 7.5, with PseudoDojo's norm-conserving potentials at 100 Ry, on VASP's PBEsol structure and k-points. It has its own optical permittivity, Born charges and forces, with the ions free only along VASP's responses to fields. A negative inverse means that this structure is unstable there.", "1000_over_each_principal_static_permittivity": {"VASP": [10.2, 40.6, 53.1], "Quantum ESPRESSO": [10.4, 40.9, 53.6]}, "mean_optical_permittivity": {"VASP": 5.51, "Quantum ESPRESSO": 5.48}, "its_pressure_less_VASP's_GPa": 0.6}, "r²SCAN+rVV10_structure": {"cell_A": [[-0.011, 0.011, 6.16], [4.657, 4.657, 0.0], [-4.727, 4.727, 0.017]], "fractional_positions": {"Ti": "0.2474 0.0000 0.5269; 0.7474 0.0000 0.5269; 0.0139 0.0000 0.0170; 0.5139 0.0000 0.0170", "Sn": "0.2498 0.5000 0.9954; 0.7498 0.5000 0.9954; 0.9989 0.5000 0.4954; 0.4989 0.5000 0.4954", "O": "0.9982 0.1863 0.4985; 0.2446 0.0000 0.8012; 0.2517 0.0000 0.1837; 0.4982 0.1863 0.4985; 0.7446 0.0000 0.8012; 0.7517 0.0000 0.1837; 0.2483 0.5000 0.6925; 0.7483 0.5000 0.6925; 0.9997 0.2957 0.9960; 0.9997 0.7043 0.9960; 0.2496 0.5000 0.2989; 0.4997 0.2957 0.9960; 0.4997 0.7043 0.9960; 0.7496 0.5000 0.2989; 0.9982 0.8137 0.4985; 0.4982 0.8137 0.4985"}}, "notes_on_the_results": {"doubts": ["In r²SCAN+rVV10, PBEsol and the LDA the cell is polar, so its permittivity may be a frozen ferroelectric's, and far from that at room temperature."]}, "run_times": ["a search with the learned potential PET-MAD, 3 runs (24 atoms): 56 to 94 s each on 16 vCPUs (AMD EPYC).", "PBEsol permittivity and Born charges by perturbation theory in Quantum ESPRESSO (24 atoms): 1,914 s on 16 vCPUs (Intel Xeon).", "PBEsol forces on displaced atoms in Quantum ESPRESSO, 3 runs (24 atoms): 444 to 522 s each on 16 vCPUs (AMD EPYC, Intel Xeon)."]}